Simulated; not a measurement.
{"formula": "Li3Nb2VO6", "space_group": "C2/m", "property": "Bader charges", "method": {"name": "r²SCAN+U (U = 1 eV on V), with Bader's analysis of the density", "program": "our DFT code", "known_error": "In our tests on over 100 crystals, our DFT code's and VASP's mean charges of an element differed by 0.01 e in the median, and by about 0.3 e at most, in perchlorates, where our DFT code's match a calculation with all the electrons."}, "notes": ["A Bader charge is not an oxidation state: in a salt it's usually smaller, and in an alloy it also counts how the atoms share the space.", "Our own script averages the atoms' charges, and gives any maximum of the density on a bond between two like atoms of a non-metal or metalloid to those atoms.", "The remaining notes are on the crystal's structure and ground state.", "In our tests on oxides, the gap in r²SCAN with a U missed measured ones by 0.5 eV on average, and was about as often too wide as too narrow.", "r²SCAN+U can choose the wrong magnetic order, or give one to a crystal that really has none."], "caution": "The crystal's structure or ground state is in some doubt; see the notes after the results.", "values": {"mean_charges_e": {"Li": 0.91, "Nb": 1.85, "V": 1.87, "O": -1.38}, "mean_basin_volumes_Å3": {"Li": 3.0, "Nb": 10.9, "V": 7.8, "O": 12.6}}, "structure": {"cell": {"a": 13.538, "b": 2.884, "c": 6.078, "beta": 105.98}, "sites": [["Li", "2a", 0, 0, 0], ["Li", "4i", 0.3424, 0, 0.6604], ["Nb", "4i", 0.3225, 0, 0.1446], ["V", "2c", 0, 0, 0.5], ["O", "4i", 0.1553, 0, 0.1001], ["O", "4i", 0.159, 0, 0.5901], ["O", "4i", 0.4884, 0, 0.2637]], "relaxed_in": "r²SCAN+U (U = 1 eV on V)", "starting_structure": "a calculated one from the Alexandria database"}, "ground_state": {"method": "r²SCAN+U", "program": "our DFT code", "energy_above_hull_meV_per_atom": 94, "magnetic_order": "antiferromagnetic", "kind_of_order_is_decided_in_this_method": false}, "notes_on_the_results": {"notes": ["The remaining notes are on the crystal's structure and ground state.", "The magnetic order is undecided, since the lowest states are too close to rank with confidence."]}, "run_times": {"this_property": ["Our DFT code, r²SCAN+U single point with Bader charges (24 atoms, 225 k-points, spin-polarised): 36 s on 16 vCPUs (Intel Xeon)."]}}